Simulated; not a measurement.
{"formula": "ScTi2Mo", "space_group": "P4/mmm", "property": "magnetic ordering temperature, exchange couplings and magnons", "method": {"name": "r²SCAN linear response, with a classical Monte Carlo", "program": "The DFT code and UppASD 6.0.2"}, "notes": ["The spins are turned slightly, with all the electrons free to relax, and the energy is mapped on E = −Σ J e·e over pairs of unit vectors, so a positive J favours parallel spins.", "The response is on a k-mesh of 1,152 points, with 52 empty bands and a smearing of 0.1 eV.", "The model leaves out anisotropy, which can hold a collinear order against a small gain.", "The Curie–Weiss temperature is much rougher than an ordering temperature, and can have the wrong sign where couplings compete.", "A coupling's neighbours are the number of such pairs that an atom of its first site has, on average."], "caution": "Some of these results are doubtful; see the notes after them.", "structure": {"cell": {"a": 3.261, "c": 6.964}, "sites": [["Sc", "1a", 0, 0, 0], ["Ti", "2h", 0.5, 0.5, 0.2983], ["Mo", "1b", 0, 0, 0.5]], "relaxed_in": "r²SCAN", "starting_structure": "a calculated one from the Alexandria database"}, "values": {"curie_temperature_K": null, "mean_field_temperature_K": 385, "curie_weiss_temperature_K": 280, "model_keeps_the_order": false, "magnon_bandwidth_meV": null, "mean_spins_with_what_they_induce_μB": {"Sc": 0.75, "Ti": 0.5, "Mo": 0.28}, "chief_couplings": [{"pair": "Ti–Mo", "distance_Å": 2.7, "neighbours": 4, "spins": "opposed", "J_meV": -4.9}, {"pair": "Ti–Ti", "distance_Å": 2.81, "neighbours": 1, "spins": "parallel", "J_meV": -12.1}, {"pair": "Ti–Ti", "distance_Å": 3.26, "neighbours": 4, "spins": "parallel", "J_meV": -1.4}, {"pair": "Ti–Ti", "distance_Å": 4.15, "neighbours": 1, "spins": "parallel", "J_meV": -6.5}, {"pair": "Ti–Ti", "distance_Å": 4.61, "neighbours": 4, "spins": "parallel", "J_meV": 3.0}, {"pair": "Sc–Ti", "distance_Å": 3.1, "neighbours": 8, "spins": "parallel", "J_meV": 8.3}, {"pair": "Sc–Ti", "distance_Å": 5.56, "neighbours": 16, "spins": "parallel", "J_meV": 1.2}, {"pair": "Sc–Sc", "distance_Å": 3.26, "neighbours": 4, "spins": "parallel", "J_meV": 19.7}, {"pair": "Mo–Mo", "distance_Å": 3.26, "neighbours": 4, "spins": "parallel", "J_meV": 0.0}]}, "ground_state": {"method": "r²SCAN", "program": "dft", "energy_above_hull_meV_per_atom": 70, "magnetic_order": "ferrimagnetic", "kind_of_order_is_decided_in_this_method": false}, "notes_on_the_results": {"notes": ["In this calculation it is a metal.", "All of one atom's couplings add up to: Sc +137, Ti +47.9, Mo +30.0 meV. In such a sum each counts as positive where it favours this order. The model fades them out between 7 and 14 Å, and each sum is of the faded ones, though the chief couplings are given whole. In the model, parallel spins lie 15 meV per spin above this order, with the structure held.", "Cooled in UppASD, the model ends in a spiral or canted state, 0.04 meV per spin below this order. That gain is 0.1% of the cooled state's energy. In that state the Sc–Ti pairs at 3.10 Å that are parallel in this order have a mean cosine of +0.92, and the Ti–Ti pairs at 4.15 Å that are parallel in this order have a mean cosine of +0.68.", "In a classical Monte Carlo (UppASD) the cooled state orders at 247 K, against 385 K in mean field. Since that state isn't the collinear order that was calculated, only the mean-field figure, which is nearly the same for both, is given as a value. Moments this small change their size as they turn, which the model leaves out, so the temperatures may be wrong by a factor of two or more. In a ferrimagnet the Curie–Weiss temperature describes only the susceptibility far above the transition, and says little about the transition itself.", "The remaining notes are on the crystal's structure and ground state.", "The magnetic order is undecided, since the lowest states are too close to rank with confidence. DFT often gives a metal weak moments that the real one lacks, so this one's may not be real."]}, "run_times": {"this_property": ["r²SCAN single point (4 atoms, 192 k-points, spin-polarised, light settings): 8 s on 4 vCPUs (Intel Xeon).", "r²SCAN single point with exchange couplings (4 atoms, 1,152 k-points, spin-polarised): 48 min on 4 vCPUs (Intel Xeon).", "UppASD, classical Heisenberg Monte Carlo temperature scan with the model's ground state and spin waves (4 spins and 1,224 couplings per cell, supercells of some thousands of spins): 1.7 min on 16 vCPUs (AMD EPYC).", "Together these used 3.6 vCPU-hours."]}}